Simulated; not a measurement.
{"formula": "Ba3Sb2Se7", "space_group": "C2/c", "property": "band gap under pressure", "method": {"name": "r²SCAN+rVV10, from cells of slightly less and more volume with the shape and atoms relaxed, at 0 K", "program": "dft", "known_error": "In our tests of r²SCAN on nine mostly stiff crystals without moments, the gap's dE/d ln V was on average 1.0 eV from the measured one and its dE/dP 7 meV per GPa, though a soft crystal's error per GPa can be many times that."}, "notes": ["The slopes leave out spin–orbit coupling, which can change them.", "The remaining notes are on the crystal's structure and ground state.", "The gap in r²SCAN+rVV10 is typically 20 to 30% too narrow, by our tests."], "structure": {"cell": {"a": 18.955, "b": 12.715, "c": 13.597, "beta": 109.9}, "sites": [["Ba", "8f", 0.099, 0.0055, 0.1721], ["Ba", "8f", 0.1038, 0.4969, 0.174], ["Ba", "8f", 0.1323, 0.2523, 0.4442], ["Sb", "8f", 0.0848, 0.2723, 0.9037], ["Sb", "8f", 0.2341, 0.0281, 0.9916], ["Se", "8f", 0.051, 0.253, 0.1823], ["Se", "8f", 0.0547, 0.2501, 0.632], ["Se", "8f", 0.0812, 0.4801, 0.9109], ["Se", "8f", 0.0852, 0.012, 0.9137], ["Se", "8f", 0.15, 0.2511, 0.1123], ["Se", "8f", 0.2466, 0.1045, 0.6389], ["Se", "8f", 0.2491, 0.1064, 0.3593]], "relaxed_in": "r²SCAN+rVV10", "starting_structure": "a calculated one from the Materials Project"}, "values": {"gap_slope_with_pressure_meV_per_GPa": -68.0, "gap_slope_with_log_volume_eV": 1.67, "least_direct_gap_slope_with_log_volume_eV": 1.42, "hydrostatic_bulk_modulus_GPa": 24.6}, "ground_state": {"method": "r²SCAN+rVV10", "program": "dft", "energy_above_hull_meV_per_atom": 0, "band_gap_eV": 1.45, "band_gap_with_spin_orbit_eV": 1.42, "magnetic_order": "none"}, "notes_on_the_results": {"notes": ["With 2% less and more volume (steps of 0.02 in ln V), and the shape and atoms relaxed, the pressure changes by +0.51 and −0.47 GPa, which is a bulk modulus of 24.6 GPa. Each 1% of volume changes a by 0.40%, b by 0.29% and c by 0.35%, and the angles too.", "The r²SCAN+rVV10 gap changes by −34 meV when squeezed and by +33 meV when stretched, so dE/d ln V is 1.67 eV and dE/dP is −68.0 meV per GPa.", "The least direct gap changes by −28 meV when squeezed and by +28 meV when stretched, so its dE/d ln V is 1.42 eV and its dE/dP is −57.8 meV per GPa."]}, "run_times": {"this_property": ["r²SCAN+rVV10 relaxation in a fixed cell, 7 runs (48 atoms, 30 k-points): from 1.8 min (6 steps) to 5.2 min (7 steps) on 16 vCPUs, summing to 20 min.", "r²SCAN+rVV10 single point with band energies, 3 runs (48 atoms, 9 k-points): from 28 s (bands at 26 k-points) to 1.8 min (bands at 30 k-points) on 16 vCPUs, summing to 3.8 min.", "Together these used 6.4 vCPU-hours."]}}